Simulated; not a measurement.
{"formula": "Hf7SiO16", "space_group": "P-1", "property": "band gap", "method": {"name": "HSE06, without phonons or spin–orbit coupling, but for the values that name the coupling", "program": "dft"}, "notes": ["Whether the gap is direct is left open, since the calculated cell is nearly 2 copies of a smaller one, whose bands it folds together.", "The change that spin–orbit coupling makes to the gap is from HSE06 made self-consistent with it."], "values": {"band_gap_eV": 6.14, "gap_type": null, "least_direct_gap_eV": null, "band_gap_with_spin_orbit_eV": 6.13}, "structure": {"cell": {"a": 6.778, "b": 7.879, "c": 10.13, "alpha": 91.28, "beta": 91.38, "gamma": 93.54}, "sites": [["Hf", "2i", -0.0001, 0.2681, 0.2424], ["Hf", "2i", 0.0047, 0.7237, 0.2646], ["Hf", "2i", 0.2452, 0.0355, 0.5164], ["Hf", "2i", 0.2501, 0.0372, 0.031], ["Hf", "2i", 0.255, 0.4814, 0.4837], ["Hf", "2i", 0.2563, 0.4997, 0.9712], ["Hf", "2i", 0.4882, 0.7804, 0.2237], ["Si", "2i", 0.4589, 0.7764, 0.7185], ["O", "2i", 0.0316, 0.9142, 0.8969], ["O", "2i", 0.0339, 0.9264, 0.3871], ["O", "2i", 0.0413, 0.4956, 0.6264], ["O", "2i", 0.0408, 0.4816, 0.1231], ["O", "2i", 0.1595, 0.2502, 0.4117], ["O", "2i", 0.2038, 0.2567, 0.895], ["O", "2i", 0.21, 0.8193, 0.1338], ["O", "2i", 0.2302, 0.8334, 0.6469], ["O", "2i", 0.2852, 0.6742, 0.3538], ["O", "2i", 0.2943, 0.254, 0.6405], ["O", "2i", 0.3035, 0.6758, 0.8326], ["O", "2i", 0.3225, 0.2264, 0.1828], ["O", "2i", 0.4518, 1.0078, 0.881], ["O", "2i", 0.4581, 0.0313, 0.3698], ["O", "2i", 0.4688, 0.5764, 0.1047], ["O", "2i", 0.4824, 0.6113, 0.6058]], "relaxed_in": "r²SCAN", "starting_structure": "a calculated one from the Open Quantum Materials Database"}, "ground_state": {"method": "r²SCAN", "program": "dft", "energy_above_hull_meV_per_atom": 97, "band_gap_eV": 4.99, "band_gap_with_spin_orbit_eV": 4.98, "magnetic_order": "none"}, "notes_on_the_results": {"on_the_method": {"known_error": "In our tests on 19 crystals other than halides to which it gave over 6 eV, HSE06 missed the measured gap, mostly an edge of absorption, by 0.65 eV on average, and was usually too narrow."}}, "run_times": {"this_property": ["HSE06 single point with band energies (48 atoms, 12 k-points, bands at 10 k-points): 52 s on 32 vCPUs (AMD EPYC).", "HSE06 single point with band energies (48 atoms, 8 k-points, bands at 2 k-points): 52 s on 16 vCPUs (AMD EPYC).", "HSE06+SOC single point with band energies (48 atoms, 8 k-points, bands at 2 k-points): 4.1 min on 32 vCPUs (AMD EPYC).", "Together these used 2.9 vCPU-hours."]}}